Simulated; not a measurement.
{"material": "amorphous SiO₂/largely crystalline HfO₂ with an oxide layer of 75% Sn and 25% Sr", "family": "dipole layers between amorphous silica and largely crystalline hafnia", "design": {"dopant": "Sr", "codopant": "Sn", "share": 75}, "added_cations_1e14_per_cm2": {"Sn": 5.44, "Sr": 1.81}, "method": "Learned potentials made this structure. NEP89 quenched the two films, and PET-MAD relaxed them, and then, with every mass set to 25 u, melted the middle of the stack at 5000 K, held it at 3200 K for 4.5 ps, cooled it to 1400 K in 9 ps and then to 100 K, and relaxed it. r²SCAN at 500 eV (PAW, Γ point, dipole correction) then relaxed it for up to 12 steps, towards 0.12 eV/Å. Atoms tagged 0 stayed where the potentials put them, and those tagged 2 moved as one body. The undoped stacks' and crystalline oxides' values were calculated beforehand in the DFT code, with the same PAW files. A threshold shift is the vacuum step of a blank, which is the same stack with a layer of HfO₂, less this stack's.", "check_against_measurements": "This method missed its check: for six elements, differences between mean shifts were 0.32 V off, where 0.25 was allowed and predicting no change gives 0.44. That supports a large change's direction, and not its size. The other quantities are unchecked. No measured shift was compared for Sn. Measured with Sr alone, in other stacks: the most negative of five caps of unknown dose (Kirsch et al., Applied Physics Letters, 2008), whose shifts were 0.25 to 0.6 V in size (Sivasubramani et al., VLSI Symposium 2007).", "limits": "There is no silicon channel, gate metal or fixed charge, and the layer was put at the interface by hand. The potentials have no explicit long-range electrostatics. PET-MAD's energies favour large dipoles more than r²SCAN's do, so it probably exaggerates differences between layers. The slab's free faces can set its gap. The melt's height is fixed by an assumed volume for each oxide, which the added thickness mostly repeats.", "note": "This is one small glass. Its step scatters from glass to glass by 0.6 to 1.2 V, depending on the layer, so only the mean of many is a prediction. A state's shares are as the DFT code divides it among the atoms, and another division would give other shares.", "zero_of_the_shifts": "The blank only adds HfO₂ to HfO₂, which should shift nothing, yet its vacuum step lies 0.26 ± 0.05 V from that of the stack with no layer, for an unknown cause. So the zero of these shifts is unsure by about that much, and those from the blank were mostly more negative than the measured ones.", "threshold_shift_of_all_cells_V": {"mean": -0.288, "standard_error": 0.073, "cells": 123, "mean_from_the_stack_with_no_layer": -0.022}, "r2SCAN": {"vacuum_step_hafnia_less_silica_eV": -0.903, "slab_gap_eV": 2.829, "highest_filled_state_shares": {"Si": 0.0, "O": 0.94, "Hf": 0.06, "Sn": 0.0, "Sr": 0.0}, "lowest_empty_state_shares": {"Si": 0.05, "O": 0.59, "Hf": 0.02, "Sn": 0.33, "Sr": 0.01}, "threshold_shift_V": -0.257, "largest_force_left_eV_per_angstrom": 0.105, "dopants": {"Sn": {"effective_coordination_number": 4.92, "oxygen_bond_angstrom": 2.006, "share_of_its_oxygens_on_Si": 0.39, "share_of_its_oxygens_on_Hf": 0.57}, "Sr": {"effective_coordination_number": 5.06, "oxygen_bond_angstrom": 2.597, "share_of_its_oxygens_on_Si": 0.36, "share_of_its_oxygens_on_Hf": 0.64}}, "Si_O_Si_bridges": 42, "oxygens_on_one_Si": 12, "O_O_bonds": 0}, "structure_from_the_learned_potentials": {"cell_angstrom": [10.5, 10.5, 30.0], "elements": "Si Si O O Si O Si O Si Si O O O O O O Si O O Si O O Si O O O O O Si O O O O Si O O Si Si O O Si O Si Si O O Si Si O O O O O O Si O O O O O O O Si O O Si O Si Si O O Si O O O O O O Hf O Hf O O O Hf O O O O O O O Hf O O Hf O O O Hf O Hf Hf Hf Hf O Hf O Hf Hf O Hf O O O O O Hf O O Hf Hf O O Hf Hf O O O O O O O O O Hf Hf O O O Hf O Hf Hf O Sn Sn O O O O Sr Sn O O Sn Sn O O Sn O O Sr O O O", "tags": "0101000011100001110111100100111111100110000111000101011000111001111011102221111221112111112212221111212212212112212121122121211112111222112111121111111111111111111111", "positions_angstrom": [[4.026, 0.804, 6.33], [8.808, 4.526, 10.426], [7.85, 9.579, 5.484], [2.182, 5.536, 11.82], [6.425, 9.243, 6.242], [7.815, 1.216, 8.698], [9.622, 6.257, 6.159], [5.628, 2.714, 8.977], [4.924, 7.511, 11.143], [2.697, 2.532, 10.89], [0.332, 4.99, 13.625], [0.784, 2.546, 5.639], [5.471, 4.987, 5.69], [0.204, 5.222, 5.459], [9.85, 6.064, 7.778], [6.218, 7.51, 10.17], [6.944, 2.132, 9.698], [2.08, 9.878, 9.718], [6.724, 6.075, 7.751], [6.717, 6.195, 9.359], [10.326, 4.429, 9.881], [3.54, 3.784, 10.312], [1.682, 4.456, 12.876], [9.876, 7.841, 5.812], [8.093, 5.905, 5.65], [4.637, 9.03, 11.643], [2.8, 4.302, 5.578], [1.184, 4.244, 7.652], [4.498, 6.693, 14.064], [6.44, 1.49, 11.106], [1.432, 6.36, 9.362], [2.0, 1.9, 9.584], [5.289, 8.126, 14.46], [4.72, 4.014, 9.251], [5.721, 5.063, 9.92], [3.598, 0.368, 7.863], [8.024, 10.09, 8.607], [2.284, 6.658, 10.692], [6.652, 10.097, 15.972], [4.524, 2.376, 6.174], [1.084, 0.961, 5.942], [5.212, 10.276, 5.858], [9.383, 9.387, 6.054], [8.937, 9.022, 11.356], [8.714, 4.488, 12.008], [3.766, 1.464, 11.526], [1.238, 4.073, 6.04], [2.177, 0.593, 8.652], [4.113, 4.438, 7.831], [10.389, 0.878, 14.593], [6.049, 7.687, 5.843], [3.769, 6.935, 10.165], [2.629, 0.649, 5.462], [7.969, 9.554, 10.158], [0.025, 10.19, 13.529], [6.734, 9.429, 7.844], [9.28, 9.691, 7.659], [1.032, 0.646, 7.53], [7.982, 3.305, 9.886], [1.63, 3.059, 11.997], [1.881, 7.981, 11.528], [10.432, 10.447, 5.361], [4.257, 4.004, 6.274], [9.139, 10.04, 12.619], [8.214, 5.915, 9.857], [1.267, 9.371, 11.006], [10.303, 8.977, 10.494], [0.467, 5.274, 8.672], [5.256, 1.734, 12.188], [8.629, 7.579, 12.058], [5.383, 0.705, 13.458], [6.55, 6.152, 6.157], [5.544, 9.835, 23.827], [8.009, 8.415, 22.485], [2.994, 9.958, 23.94], [6.496, 10.184, 20.322], [5.467, 5.022, 21.865], [0.21, 1.201, 21.839], [0.339, 4.849, 19.708], [0.017, 9.986, 23.984], [9.845, 1.412, 23.631], [2.936, 8.364, 18.799], [0.303, 8.276, 21.972], [2.922, 7.02, 14.251], [9.612, 4.749, 23.498], [2.74, 9.819, 14.599], [4.923, 6.568, 12.486], [9.567, 3.259, 19.72], [6.114, 3.11, 15.737], [0.285, 4.893, 21.805], [3.105, 6.616, 23.868], [8.034, 4.564, 22.314], [5.49, 1.422, 19.864], [0.609, 3.075, 23.777], [8.478, 6.441, 23.958], [6.765, 10.02, 22.258], [9.186, 8.562, 18.378], [1.604, 1.648, 18.095], [4.245, 3.123, 20.251], [2.789, 10.362, 18.205], [5.573, 1.359, 22.022], [0.601, 8.113, 18.727], [4.248, 8.298, 23.379], [1.938, 3.071, 22.252], [4.79, 8.528, 19.891], [2.761, 8.325, 21.965], [1.65, 10.021, 22.334], [4.277, 4.567, 18.084], [4.3, 1.112, 23.631], [0.221, 1.416, 19.617], [1.481, 6.584, 19.998], [9.671, 8.091, 23.536], [0.418, 6.501, 23.84], [5.457, 8.27, 21.761], [2.839, 4.863, 22.024], [1.529, 3.008, 20.242], [5.826, 1.802, 24.639], [3.088, 6.307, 18.136], [6.793, 3.041, 20.06], [8.696, 3.021, 24.34], [6.974, 6.39, 22.441], [8.08, 2.892, 18.405], [8.084, 0.931, 22.91], [9.672, 6.147, 18.83], [4.368, 4.999, 23.533], [7.153, 4.886, 16.064], [1.044, 10.014, 19.803], [1.655, 4.56, 18.115], [9.339, 1.225, 18.243], [3.525, 3.076, 23.702], [4.255, 9.922, 16.883], [7.054, 4.898, 18.21], [1.176, 10.335, 12.318], [5.597, 6.828, 23.815], [2.778, 1.207, 22.11], [1.732, 6.525, 22.27], [5.59, 4.769, 19.811], [7.057, 6.434, 20.352], [6.057, 4.354, 24.319], [6.632, 1.499, 18.045], [5.4, 1.18, 16.461], [4.378, 6.498, 19.736], [7.839, 7.011, 18.584], [6.886, 2.868, 23.4], [1.341, 7.013, 17.05], [2.972, 3.119, 18.684], [4.448, 3.518, 14.579], [1.191, 9.497, 17.121], [7.148, 6.954, 16.636], [6.174, 8.368, 18.491], [8.145, 5.638, 14.597], [9.092, 10.1, 16.44], [9.197, 6.015, 13.081], [3.713, 2.013, 15.588], [3.936, 10.38, 19.941], [5.666, 8.415, 16.516], [4.258, 9.612, 13.457], [5.254, 3.223, 12.8], [5.157, 5.415, 14.849], [1.834, 8.266, 15.499], [2.571, 4.113, 14.182], [4.17, 1.576, 18.146], [0.552, 2.948, 15.651], [4.132, 7.132, 16.709], [8.704, 3.668, 16.626], [0.16, 8.746, 14.399]]}, "structure_after_r2SCAN": {"cell_angstrom": [10.5, 10.5, 30.0], "elements": "Si Si O O Si O Si O Si Si O O O O O O Si O O Si O O Si O O O O O Si O O O O Si O O Si Si O O Si O Si Si O O Si Si O O O O O O Si O O O O O O O Si O O Si O Si Si O O Si O O O O O O Hf O Hf O O O Hf O O O O O O O Hf O O Hf O O O Hf O Hf Hf Hf Hf O Hf O Hf Hf O Hf O O O O O Hf O O Hf Hf O O Hf Hf O O O O O O O O O Hf Hf O O O Hf O Hf Hf O Sn Sn O O O O Sr Sn O O Sn Sn O O Sn O O Sr O O O", "tags": "0101000011100001110111100100111111100110000111000101011000111001111011102221111221112111112212221111212212212112212121122121211112111222112111121111111111111111111111", "positions_angstrom": [[4.026, 0.804, 6.33], [8.795, 4.588, 10.428], [7.85, 9.579, 5.484], [2.419, 5.616, 11.68], [6.425, 9.243, 6.242], [7.815, 1.216, 8.698], [9.622, 6.257, 6.159], [5.628, 2.714, 8.977], [4.961, 7.766, 11.062], [2.763, 2.529, 10.933], [0.532, 5.17, 13.482], [0.784, 2.546, 5.639], [5.471, 4.987, 5.69], [0.204, 5.222, 5.459], [9.85, 6.064, 7.778], [6.233, 7.619, 10.076], [6.985, 2.183, 9.667], [2.24, 9.836, 9.673], [6.724, 6.075, 7.751], [6.699, 6.252, 9.352], [10.338, 4.508, 9.932], [3.559, 3.754, 10.269], [1.89, 4.618, 12.789], [9.876, 7.841, 5.812], [8.093, 5.905, 5.65], [4.703, 9.297, 11.552], [2.8, 4.302, 5.578], [1.184, 4.244, 7.652], [4.737, 7.108, 14.008], [6.553, 1.615, 11.124], [1.502, 6.354, 9.27], [2.004, 1.831, 9.688], [5.583, 8.532, 14.303], [4.742, 4.03, 9.24], [5.674, 5.138, 9.913], [3.598, 0.368, 7.863], [8.024, 10.09, 8.607], [2.316, 6.771, 10.59], [7.07, 10.54, 15.811], [4.524, 2.376, 6.174], [1.084, 0.961, 5.942], [5.212, 10.276, 5.858], [9.383, 9.387, 6.054], [9.074, 9.212, 11.301], [8.721, 4.572, 12.018], [3.898, 1.563, 11.634], [1.238, 4.073, 6.04], [2.177, 0.593, 8.652], [4.113, 4.438, 7.831], [10.637, 1.144, 14.462], [6.049, 7.687, 5.843], [3.761, 7.244, 10.111], [2.629, 0.649, 5.462], [7.969, 9.603, 10.174], [0.212, 10.388, 13.476], [6.734, 9.429, 7.844], [9.28, 9.691, 7.659], [1.032, 0.646, 7.53], [8.009, 3.382, 9.797], [1.766, 3.148, 12.057], [1.656, 7.975, 11.441], [10.432, 10.447, 5.361], [4.257, 4.004, 6.274], [9.299, 10.163, 12.618], [8.186, 5.972, 9.873], [1.338, 9.474, 10.943], [10.36, 9.435, 10.349], [0.467, 5.274, 8.672], [5.408, 1.976, 12.205], [8.982, 7.696, 11.86], [5.575, 1.024, 13.526], [6.55, 6.152, 6.157], [6.097, 10.37, 23.693], [8.563, 8.951, 22.351], [3.548, 10.494, 23.806], [7.086, 10.727, 20.178], [6.035, 5.523, 21.736], [0.755, 1.758, 21.707], [0.87, 5.365, 19.586], [0.57, 10.522, 23.849], [10.399, 1.947, 23.496], [3.462, 8.869, 18.701], [0.84, 8.792, 21.821], [3.171, 7.502, 14.185], [10.166, 5.285, 23.364], [2.967, 10.284, 14.573], [5.037, 6.858, 12.416], [10.118, 3.77, 19.547], [6.485, 3.535, 15.515], [0.841, 5.408, 21.674], [3.659, 7.151, 23.734], [8.587, 5.099, 22.18], [6.036, 1.907, 19.726], [1.162, 3.61, 23.643], [9.032, 6.977, 23.824], [7.319, 10.555, 22.123], [9.657, 9.059, 18.337], [2.132, 2.152, 17.972], [4.784, 3.635, 20.108], [3.303, 10.843, 18.095], [6.127, 1.895, 21.888], [1.072, 8.642, 18.716], [4.802, 8.833, 23.245], [2.492, 3.606, 22.117], [5.319, 9.013, 19.77], [3.315, 8.86, 21.83], [2.204, 10.557, 22.2], [4.821, 5.079, 17.94], [4.854, 1.647, 23.497], [0.758, 1.945, 19.505], [2.022, 7.092, 19.891], [10.224, 8.626, 23.401], [0.972, 7.037, 23.705], [6.01, 8.814, 21.632], [3.392, 5.398, 21.89], [2.086, 3.519, 20.105], [6.38, 2.337, 24.505], [3.578, 6.814, 18.053], [7.332, 3.518, 19.913], [9.25, 3.557, 24.205], [7.528, 6.925, 22.307], [8.603, 3.361, 18.263], [8.638, 1.467, 22.776], [10.163, 6.653, 18.775], [4.922, 5.534, 23.399], [7.51, 5.297, 15.974], [1.587, 10.547, 19.74], [2.206, 5.074, 18.02], [9.884, 1.72, 18.116], [4.078, 3.611, 23.568], [4.695, 10.403, 16.715], [7.575, 5.384, 18.111], [1.373, 10.426, 12.267], [6.15, 7.363, 23.681], [3.332, 1.742, 21.976], [2.285, 7.061, 22.136], [6.117, 5.261, 19.692], [7.567, 6.984, 20.222], [6.61, 4.89, 24.185], [7.153, 1.976, 17.84], [5.857, 1.644, 16.299], [4.899, 6.986, 19.622], [8.327, 7.5, 18.449], [7.439, 3.404, 23.266], [1.765, 7.51, 17.058], [3.523, 3.62, 18.523], [4.742, 3.949, 14.471], [1.624, 10.002, 17.094], [7.563, 7.408, 16.524], [6.652, 8.888, 18.331], [8.364, 6.123, 14.474], [9.421, 10.538, 16.411], [9.417, 6.138, 12.927], [4.027, 2.538, 15.619], [4.486, 10.878, 19.816], [6.098, 8.867, 16.351], [4.403, 9.953, 13.358], [5.4, 3.509, 12.664], [5.4, 5.828, 14.773], [2.121, 8.718, 15.478], [2.825, 4.432, 14.09], [4.701, 2.053, 18.035], [1.155, 3.011, 15.596], [4.551, 7.615, 16.569], [9.08, 4.101, 16.449], [0.405, 9.035, 14.444]]}, "run_times": ["melt and quench of 2 cells with the learned potential PET-MAD, 64 runs (166 atoms): 2,169 to 5,450 s each on 4 vCPUs (AMD EPYC, Intel Xeon).", "r²SCAN relaxation, 127 runs (166 atoms): 110 to 1,096 s each on 16 vCPUs (AMD EPYC, Intel Xeon).", "HSE06 single point, 4 runs (166 atoms): 696 to 1,161 s each on 16 vCPUs (Intel Xeon)."]}